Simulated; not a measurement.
{"title": "Cl* + H* → HCl(g), at neighbouring atoms of two dimers in one row (Si–Cl and Si–H) on Si(001)-2×1, with one Sn atom just under the site", "sort": "recombinative desorption", "process": "epitaxy on Si from the vapour, or its doping, pretreatment or contamination", "equation": "Cl* + H* → HCl(g)", "surface": "Si(001)-2×1, with one Sn atom just under the site: rows of dimers, eight to a cell. It is clean but for the reacting site. The site is neighbouring atoms of two dimers in one row (Si and Si), of which the first bears Cl and the second H. In the equation, * marks a group on the surface.", "series": [{"series": "recombinative desorption, as a guest atom changes (reaction: Cl* + H* → HCl(g); crystal: Si; face: (001)-2×1; cover of the other sites: none; at neighbouring atoms of two dimers in one row (Si–Cl and Si–H))", "what_changes": "a guest atom", "here": "with one Sn atom just under the site"}, {"series": "recombinative desorption, as the reaction changes (crystal: Si; face: (001)-2×1; cover of the other sites: none; site: neighbouring atoms of two dimers in one row; a guest atom: with one Sn atom just under the site)", "what_changes": "the reaction", "here": "Cl* + H* → HCl(g), at neighbouring atoms of two dimers in one row (Si–Cl and Si–H)"}, {"series": "recombinative desorption, as the site changes (reaction: Cl* + H* → HCl(g); crystal: Si; face: (001)-2×1; cover of the other sites: none; a guest atom: with one Sn atom just under the site)", "what_changes": "the site", "here": "at neighbouring atoms of two dimers in one row (Si–Cl and Si–H)"}, {"series": "recombinative desorption, as the cover of the other sites changes (reaction: Cl* + H* → HCl(g); crystal: Si; face: (001)-2×1; a guest atom: with one Sn atom just under the site; at neighbouring atoms of two dimers in one row (Si–Cl and Si–H))", "what_changes": "the cover of the other sites", "here": "none"}], "method": {"slab": "The slab has 7 atomic layers, and was built at the bulk's r²SCAN+rVV10 lattice constants. Its lowest two layers are held, as is the underside's ending of H. The top's reconstruction and cover were chosen, and weren't tested against others. For this record DFT relaxed all but the 64 held atoms of the slab's 146 (SnSi₁₁₁H₃₃Cl), in a periodic cell of 15.37 by 15.37 Å at 90° (2.36 nm²) that is 25 Å high.", "dft": "Plane-wave PAW DFT in our DFT code, with a cutoff of 510 eV (around which the plane waves fade out), the single k-point (0.25, 0.25), Gaussian smearing of 0.02 eV and a dipole correction. Each gas is one molecule in a box, at the same cutoff. Structures were converged on r²SCAN+rVV10's own forces, to 0.03 eV/Å unless a doubt says otherwise, by our optimiser, in which a learned potential only chooses the next point. Each energy is then a single point with a search for lower electronic states, magnetic ones included. The values in HSE06-D3(BJ), rev-vdW-DF2 and RPBE are such single points on r²SCAN+rVV10's structures, and not those methods' own minima or saddles. RPBE has no dispersion term, so can put a state that dispersion binds, as it does a large adsorbed molecule, far too high.", "search": "Paths were searched with the potential PET-MAD (PET-MAD-S 1.6, learned from r²SCAN without spin), with D3(BJ) added. From 1 choice of reacting atoms it relaxed 240 poses with the bonds half made, tried to climb from 1 of them to saddles, and drove the bonds from 30 other starts, and found 30 paths, repeats included. One of the lowest paths was then tried in DFT. A lower path, or another reaction altogether, may exist.", "zero_point_terms": "They are harmonic, from the vibrations of 9 atoms at and around the reacting bonds, with all the others held. Each is for r²SCAN+rVV10's own states, and needn't suit a method whose value is between others."}, "known_errors": ["This sort of step missed our check against measurements. Against 6 measured barriers to the desorption of H₂ from Si, Ge and diamond, and of HCl and HBr from Ge, with zero-point terms added and the lowest of our mechanisms for each, r²SCAN+rVV10 was off by 0.33 eV on average (15% of their mean size), and too high in 4. On the same structures the error was 0.34 eV (15%) in HSE06-D3(BJ), 0.43 eV (19%) in rev-vdW-DF2, 0.49 eV (21%) in RPBE. Of 8 differences over 0.3 eV between those cases, r²SCAN+rVV10 had the right sign in 8, and was off by 0.63 eV (39%) on average. Most of the references rest on desorption peaks with an assumed prefactor, and are uncertain by about 15%. The largest misses, on diamond, are each for one mechanism. ", "In 94 random steps of this kind, a second search with two to four times the tries found a path more than 0.1 eV lower, or one with no barrier, in 6, where barriers averaged 1.0 eV. Six slower ones hadn't ended, and neither search can find a mechanism that wasn't among its routes.", "On our structures, mostly of non-metals, VASP's single points repeated 133 of r²SCAN+rVV10's barriers to 0.008 eV on average (1% of their mean size), and 159 reaction energies to 0.012 eV (1%). A finer k-mesh moved such values by under 0.01 eV on average (under 1%), and by 0.17 eV at most.", "Energies are electronic ones, extrapolated to no smearing, with no zero-point, thermal or entropy terms and no spin–orbit coupling. They hold for this slab and coverage, and the slab's size wasn't varied for this case."], "reacting_bonds": {"site_and_mechanism": "the two groups join and leave", "bonds_to_form": ["Cl146–H145"], "bonds_to_break": ["Si15–H145"], "bonds_free_to_break_or_stay": ["Si11–Cl146"]}, "outcome": "No saddle was found, and the barrier is unknown. The atoms were dragged into the product's bonding, and fell out of it when they were let go. The path ends -0.60 eV from the products apart, with a force of 2.4 eV/Å, so it may rise well above them.", "values": [{"quantity": "barrier", "definition": "No saddle was found, in r²SCAN+rVV10. The other methods didn't test that.", "eV": null}, {"quantity": "reaction energy", "definition": "The energy of the products apart less that of the surface before the step. It's negative where the step releases energy. The surface after is the lowest of 3 relaxed forms.", "eV": {"r²SCAN+rVV10": 2.65, "HSE06-D3(BJ)": 2.53, "rev-vdW-DF2": 2.19, "RPBE": 1.86}, "agreement": "The slab's 3 methods with dispersion agree on the sign, and span 0.46 eV, or 17% of r²SCAN+rVV10's value. RPBE, without dispersion, has the same sign as r²SCAN+rVV10.", "zero_point_term_to_add_eV": {"r²SCAN+rVV10": -0.08}}], "notes": ["HSE06-D3(BJ)'s values are less sure, since the program warned of the surface before the step and the surface after the step (dispersion reference change)."], "states": {"about": "All of these are r²SCAN+rVV10's, unless a key names another method. An atom's number is its place in the cell, and a bonded neighbour is any atom within about 1.3 times the sum of the covalent radii, which at a saddle can be a mere contact. Energies count from the surface before the step, with any arriving gas far away. Stiff vibrations are the harmonic ones above 1300 cm⁻¹, of the atoms around the reacting bonds alone. Bader's charges are left out where their basins were doubtful, and on a slab with covalent bonds between like atoms, where their signs can mislead. Löwdin's are on another scale, and are too positive by the electrons that their orbitals miss, as their mean shows. Atoms' moments are Hirshfeld's. A slab's gap and edges are those of the whole thin slab at its k-points, surface states and underside included, so they aren't the material's own. Those points omit Γ, so they can overstate even the slab's gap, and serve only to compare states. Where a molecule has no bound empty level, its LUMO is a state of its box. The dipole is the whole cell's, and is positive where its positive end is on top.", "in_order": [{"state": "the surface before the step", "is": "a minimum", "energy_eV": 0.0, "lengths_Å": {"Cl146–H145": 3.56, "Si15–H145": 1.49, "Si11–Cl146": 2.08}, "stiff_vibrations_per_cm": [2174], "bonded_neighbours_Å": {"Si11": "Cl146 2.08, Si27 2.34, Si12 2.38, Sn23 2.55", "Si15": "H145 1.49, Si27 2.34, Si31 2.34, Si16 2.40", "H145": "Si15 1.49", "Cl146": "Si11 2.08"}, "loewdin_charges_e": {"Si11": 0.35, "Si15": 0.17, "H145": -0.03, "Cl146": -0.23, "mean of all atoms": 0.04}, "moments_muB": {"cell": 0.0, "Si16": 0.56, "Si12": -0.56}, "gap_eV": {"r²SCAN+rVV10": 0.63, "HSE06-D3(BJ)": 0.99}, "band_edges_from_the_vacuum_eV": {"r²SCAN+rVV10": {"highest_filled": -5.35, "lowest_empty": -4.72}, "HSE06-D3(BJ)": {"highest_filled": -5.51, "lowest_empty": -4.52}}, "dipole_e_Å": -0.34}, {"state": "the path's start", "is": "a minimum", "energy_eV": 0.0, "lengths_Å": {"Cl146–H145": 3.56, "Si15–H145": 1.49, "Si11–Cl146": 2.08}}, {"state": "the path's end", "is": "no minimum, but the point to which the atoms were dragged", "energy_eV": 2.05, "lengths_Å": {"Cl146–H145": 1.68, "Si15–H145": 2.06, "Si11–Cl146": 2.17}}, {"state": "the surface after the step", "is": "a minimum", "bonded_neighbours_Å": {"Si11": "Si12 2.35, Si27 2.40, Sn23 2.59", "Si15": "Si31 2.31, Si27 2.32, Si16 2.34"}, "loewdin_charges_e": {"Si11": -0.14, "Si15": 0.25, "mean of all atoms": 0.04}, "gap_eV": {"r²SCAN+rVV10": 0.63, "HSE06-D3(BJ)": 1.01}, "band_edges_from_the_vacuum_eV": {"r²SCAN+rVV10": {"highest_filled": -5.36, "lowest_empty": -4.73}, "HSE06-D3(BJ)": {"highest_filled": -5.52, "lowest_empty": -4.52}}, "dipole_e_Å": -0.32}, {"state": "the leaving gas", "is": "a molecule of HCl", "lengths_Å": {"Cl146–H145": 1.28}, "stiff_vibrations_per_cm": [2974], "bonded_neighbours_Å": {"H145": "Cl146 1.28", "Cl146": "H145 1.28"}, "loewdin_charges_e": {"H145": 0.28, "Cl146": -0.19, "mean of all atoms": 0.05}, "homo_lumo_gap_eV": {"r²SCAN+rVV10": 7.77, "HSE06-D3(BJ)": 8.29}}]}, "structures": {"about": "Positions in Å of the reacting groups and the atoms that hold them, with the vacuum along +z. The slab is periodic in its plane, so two bonded atoms may be printed a cell apart. The minima and saddles are r²SCAN+rVV10's.", "the path's start": "Si11 8.53 7.90 15.14; Si12 10.90 7.69 14.94; Si15 8.38 11.59 14.99; Si16 10.78 11.54 14.94; Sn23 7.65 5.80 13.99; Si27 7.80 9.67 13.79; Si31 7.82 13.52 13.80; H145 7.88 11.57 16.39; Cl146 7.89 8.08 17.11", "the surface after the step": "Si11 8.42 7.97 15.49; Si12 10.57 7.71 14.58; Si15 8.71 11.61 14.51; Si16 10.92 11.52 15.26; Sn23 7.67 5.96 14.05; Si27 7.83 9.58 13.81; Si31 7.79 13.61 13.82"}, "run_times": ["relaxations with the learned potential PET-MAD and D3(BJ) (146 atoms): 91 s on 8 vCPUs (AMD EPYC).", "r²SCAN+rVV10 relaxation in our DFT code, with the learned potential PET-MAD choosing the steps, 14 runs (144 to 146 atoms): 73 to 640 s each on 16 vCPUs (AMD EPYC, Intel Xeon).", "r²SCAN+rVV10 single point in our DFT code, with a search for lower electronic states, 16 runs (144 to 146 atoms): 179 to 1,159 s each on 16 vCPUs (AMD EPYC, Intel Xeon).", "search for the step's paths with the learned potential PET-MAD and D3(BJ), 2 runs (146 atoms): 1,016 to 1,490 s each on 16 vCPUs (AMD EPYC, Intel Xeon).", "r²SCAN+rVV10 search for saddles and their ends in our DFT code, with the learned potential PET-MAD choosing the steps, 2 runs (146 atoms): 2,895 to 17,026 s each on 16 vCPUs (AMD EPYC, Intel Xeon).", "search for the lowest product with the learned potential PET-MAD and D3(BJ) (146 atoms): 287 s on 16 vCPUs (AMD EPYC).", "r²SCAN+rVV10 relaxation of a molecule in our DFT code, with the learned potential PET-MAD choosing the steps, 2 runs (2 atoms): 24 to 28 s each on 8 vCPUs (AMD EPYC, Intel Xeon).", "r²SCAN+rVV10 single point of a molecule in our DFT code, with a search for lower electronic states, 2 runs (2 atoms): 23 to 29 s each on 8 vCPUs (AMD EPYC).", "rev-vdW-DF2 single point of a molecule in our DFT code, with a search for lower electronic states, 2 runs (2 atoms): 15 to 20 s each on 8 vCPUs (AMD EPYC, Intel Xeon).", "RPBE single point of a molecule in our DFT code, with a search for lower electronic states, 2 runs (2 atoms): 8 to 27 s each on 8 vCPUs (AMD EPYC, Intel Xeon).", "HSE06-D3(BJ) single point of a molecule in our DFT code, with a search for lower electronic states, 2 runs (2 atoms): 16 to 18 s each on 8 vCPUs (AMD EPYC, Intel Xeon).", "rev-vdW-DF2 single point in our DFT code, with a search for lower electronic states, 2 runs (144 to 146 atoms): 125 to 188 s each on 16 vCPUs (AMD EPYC).", "RPBE single point in our DFT code, with a search for lower electronic states, 2 runs (144 to 146 atoms): 80 to 167 s each on 16 vCPUs (AMD EPYC).", "HSE06-D3(BJ) single point in our DFT code, with a search for lower electronic states, 2 runs (144 to 146 atoms): 18 to 19 s each on one H200.", "r²SCAN+rVV10 force constants by finite differences in our DFT code, 2 runs (144 to 146 atoms): 1,117 to 2,834 s each on 16 vCPUs (AMD EPYC, Intel Xeon).", "r²SCAN+rVV10 force constants by finite differences in our DFT code, 2 runs (2 atoms): 20 to 36 s each on 8 vCPUs (AMD EPYC, Intel Xeon)."]}